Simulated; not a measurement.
{"formula": "PtBe5", "space_group": "F-43m", "property": "relaxed structure and formation energy", "method": {"name": "r²SCAN", "program": "dft", "known_error": "On alloys and other crystals with few anions or none in our tests, it missed measured formation enthalpies by 0.05 eV per atom and volumes by 1.5% on average. Its competing phases and elements may have used one too. Put on one zero, their energies agreed within 0.13 meV per atom in nine of ten, but about one magnetic run in fifty ended in another state."}, "notes": ["A learned potential took the relaxation's first steps, and DFT finished it. No distortion of lower symmetry was looked for, except any that an order of spins or orbitals brings, so the crystal may be unstable against one.", "The values with spin–orbit coupling rest on a further run, with no atom moved. All the others leave it out.", "The hull is built from a list of measured and predicted phases of these elements, in the same method. Most of those were relaxed by a learned potential and then loosely by DFT, which in a few left the potential's cell as it was.", "In our tests the cohesive energies of 22 transition metals missed by 0.4 eV per atom on average, and a compound carries its elements' errors in proportion.", "A label such as Be1 counts that element's sites, in the structure's order.", "The formation energy is relative to fcc Pt and hcp Be.", "Our list of phases has no other structure of this formula, so none was compared.", "In an intermetallic compound, boride, carbide or silicide of a transition metal, the gap in r²SCAN can be too wide as well as too narrow."], "caution": "Some of these results are doubtful; see the notes after them.", "structure": {"cell": {"a": 5.961}, "sites": [["Pt", "4a", 0, 0, 0], ["Be", "4c", 0.25, 0.25, 0.25], ["Be", "16e", 0.6245, 0.6245, 0.6245]], "relaxed_in": "r²SCAN", "before_relaxation": {"source": "a calculated one from the Materials Project", "space_group": "F-43m", "cell": {"a": 5.963}, "sites": [["Pt", "4a", 0, 0, 0], ["Be", "4c", 0.25, 0.25, 0.25], ["Be", "16e", 0.6243, 0.6243, 0.6243]]}}, "values": {"formation_energy_eV_per_atom": -0.484, "energy_above_hull_meV_per_atom": 0, "cohesive_energy_eV_per_atom": 4.6, "band_gap_eV": 0.12, "gap_is_direct": false, "least_direct_gap_eV": 0.79, "density_g_per_cm3": 7.53, "volume_Å3_per_atom": 8.82, "magnetic_order": "none", "formation_energy_with_spin_orbit_eV_per_atom": -0.483, "band_gap_with_spin_orbit_eV": 0.08, "least_direct_gap_with_spin_orbit_eV": 0.69, "dimensions_of_bonding": 3, "is_polar": false, "nearest_neighbours_Å": {"Be–Be": 2.1, "Pt–Be": 2.47}, "neighbours": {"Pt": "16 Be (12 at 2.47 and 4 at 2.58 Å)", "Be1": "12 Be at 2.47 Å and 4 Pt at 2.58 Å", "Be2": "9 Be (3 at 2.10, 3 at 2.12 and 3 at 2.47 Å) and 3 Pt at 2.47 Å [icosahedron]"}, "lowest_mixture_of_other_formulas": [{"formula": "PtBe3", "space_group": "P6_3/mcm", "share_of_atoms": 0.667, "formation_energy_eV_per_atom": -0.51, "structure_is_by_analogy": true}, {"formula": "Be", "share_of_atoms": 0.333}], "energy_above_that_mixture_meV_per_atom": -144}, "notes_on_the_results": {"notes": ["With a gap as narrow as this crystal's, r²SCAN can put the wrong valley lowest, as it does in Ge.", "The relaxed crystal is itself among the listed phases, one from the Materials Project, and the Materials Project or the COD lists a sample in its space group.", "No moments survive from a start with parallel spins.", "The band gap is indirect, from a point near k = (0.27, 0.27, 0) to X. The least direct gap lies at W. Here k is in the reciprocal axes of the conventional cell."]}, "run_times": {"relaxation_and_ground_state": ["r²SCAN single point, 6 runs (6 atoms): from 3 s (1,024 k-points) to 5 s (6×6×6 k-mesh, spin-polarised, light settings) on 4 vCPUs (AMD EPYC), summing to 23 s.", "r²SCAN relaxation (6 atoms, 7×7×7 k-mesh, 5 steps): 4 s on 4 vCPUs (AMD EPYC).", "r²SCAN single point with band energies, 3 runs (6 atoms, 432 k-points): from 4 s (bands at 30 k-points) to 5 s (bands at 98 k-points) on 4 vCPUs (AMD EPYC), summing to 13 s.", "r²SCAN+SOC single point with band energies (6 atoms, 6×6×6 k-mesh, bands at 9 k-points): 6 s on 4 vCPUs (AMD EPYC).", "Together these used 3.1 vCPU-minutes."]}}